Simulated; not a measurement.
{"step": "OH* → H* + O*", "covered_by": "O*, 8 in the cell, or 7.9 a nm²", "face": "Ru(0001)", "about": "Part of a network of reactions for the thermal atomic layer deposition of Ru on itself. The slab was cut from the crystal at rev-vdW-DF2's lattice (a = 2.711, c = 4.276 Å), and is 6.4 Å thick, with its lowest 50% of atoms held. In rev-vdW-DF2's tests of this slab with Cl, CO and an adatom, a finer k-mesh than the energies' moved an energy of adsorption by up to 0.01 eV (0.5%), a wider cell (where the site was the same) by 0.01 eV (0.6%), and more held layers by 0.07 eV (3.3%), where the percentages are of those energies' mean size.", "method": "Plane-wave PAW DFT in our DFT code. rev-vdW-DF2 made the structures and vibrations, from starts that learned potentials proposed, and r²SCAN+rVV10, optB88-vdW and RPBE are single points on those structures. optB88-vdW is close kin to rev-vdW-DF2, so their agreement shows little. RPBE has no dispersion, so it binds large fragments too weakly, to the slab and to each other. A star marks what is adsorbed. Energies are electronic, with no zero-point energy unless they say so. PET-MAD ran with D3 dispersion. The slab is Ru64, with its lowest 32 atoms held, in a cell of 1.02 nm² by 22.5 Å, with a dipole correction. Its k-mesh is 2×2 shifted for structures and 3×3 shifted for energies, which are extrapolated from a Gaussian smearing of 0.2 eV. Each energy had a search for lower electronic states. rev-vdW-DF2's also tested for a magnet, and the other methods have spin only where it found one. In a bond or a structure the slab's atoms are marked (s) and the layer's (l), and z is from the slab's highest atom under the layer alone. Atoms count as bonded within 1.22 times the sum of their covalent radii plus 0.1 Å, and hollows of different stacking aren't told apart. Wavenumbers are with the slab held still, so by the reduced mass the stretch of a bond to one of its atoms is too low, by up to about half where that atom is much the lighter. The layer is held still too, so the stretch of a heavy atom's bond to one of its light atoms can be several times too low. The layer's copies are spectators, and whatever the equation names is added to them. Every structure has that same count, which stay whole on the slab but are arranged anew, and its energy is taken against the layer alone, as its own search arranged it, which needn't be the lowest way. What is added can squeeze the spectators into the rest of a small cell, which can cost more than on a wide face at this coverage. Only a metal atom that is added, bare or in a complex, may bond to spectators, and not if one of its ligands is their like. Any other bond to one counts as another species, and so as another step. Whether such a layer would form, or last at a process's temperature, isn't tested here. Each reactant and product is at its lowest found, in a cell of its own with the whole layer.", "the_layer_alone_in_rev-vdW-DF2": {"copies_by_their_bonds": {"O to 3 Ru": 8}}, "search": "The learned potential PET-MAD began 18 scans and 40 guesses with the bonds half made, tried tops in 96 further arrangements of the spectators, and refined the lowest. DFT tried 3 of its lowest paths, and a lower one may exist. Moves between sites, of the spectators too, are taken to be faster than the step.", "known_errors": ["Against 15 barriers of small molecules on Ru, Rh, Ir and NiAl, derived from measurements (three are those of functionals that match molecular beams, one of them RPBE), the mean absolute error was 0.41 eV (46% of the mean size) in rev-vdW-DF2, 0.50 (55%) in r²SCAN+rVV10, 0.35 (39%) in optB88-vdW and 0.16 (18%) in RPBE. On average rev-vdW-DF2 put the 7 from the gas 0.56 eV (77%) too low, the 5 splittings on the surface 0.29 eV (31%) too low and the 3 recombinations 0.28 eV (22%) too high. In rev-vdW-DF2, 29 differences between them of over 0.2 eV (0.87 on average) were 58% off, and 86% had the right sign. So rev-vdW-DF2 missed our pass mark (0.2 eV and 25%, with differences under 50% off and 85% right in sign). RPBE met it. Trends between faces are barely tested. No measured case had a halogen, a precursor or a large ligand, or was on Mo or a silicide.", "That check is of clean faces. Among spectators only two values were checked, water's binding among O on Ru and CO's barrier to burning among O on Rh (with 0.44 of a layer, against the measured 0.5), and the mean absolute error was 0.18 eV (20% of the mean size) in rev-vdW-DF2, 0.33 (37%) in r²SCAN+rVV10, 0.18 (21%) in optB88-vdW and 0.27 (30%) in RPBE. These are too few for a pass.", "A lower arrangement may exist. A fragment that is no step's reactant has seldom had such a start.", "Of 161 random states and tops on covered faces, a search twice as long from another seed found one lower by over 0.1 eV for 29 (18%), by 1.12 eV at most, and only a higher one for 25. It found one for 1 of the 2 that had none.", "In 14 random cases with no spin in the narrower cells, VASP's r²SCAN+rVV10 gave the saddles' heights over their two ends within 0.008 eV of this program's on average (1.0% of their mean size), and 0.04 eV at worst."], "outcome": "The top is a saddle that was converged on DFT's forces, with a negative curvature along its mode. DFT relaxations from its two sides gave the structures before and after it. Those could stop at 0.05 eV/Å, so either may be a shelf and no true minimum.", "top_above_the_reactants_eV": {"covered": {"rev-vdW-DF2": 1.28, "r²SCAN+rVV10": 1.38, "optB88-vdW": 1.31, "RPBE": 1.35, "range": "0.10 eV, 8% of their mean size (0.10 eV without RPBE)"}, "clean": {"rev-vdW-DF2": 0.91, "r²SCAN+rVV10": 0.96, "optB88-vdW": 0.94, "RPBE": 0.95}}, "top_above_the_products_eV": {"covered": {"rev-vdW-DF2": 1.18, "r²SCAN+rVV10": 1.25, "optB88-vdW": 1.15, "RPBE": 1.23, "range": "0.10 eV, 8% of their mean size (0.10 eV without RPBE)"}, "clean": {"rev-vdW-DF2": 1.64, "r²SCAN+rVV10": 1.77, "optB88-vdW": 1.64, "RPBE": 1.62}}, "reaction_energy_eV": {"covered": {"rev-vdW-DF2": 0.1, "r²SCAN+rVV10": 0.13, "optB88-vdW": 0.16, "RPBE": 0.13, "range": "0.06 eV, 46% of their mean size (0.06 eV without RPBE)", "signs": "agree"}, "clean": {"rev-vdW-DF2": -0.73, "r²SCAN+rVV10": -0.81, "optB88-vdW": -0.7, "RPBE": -0.67}}, "rise_of_the_top_from_the_clean_face_eV": {"rev-vdW-DF2": 0.87, "r²SCAN+rVV10": 0.9, "optB88-vdW": 0.89, "RPBE": 0.92, "range": "0.05 eV, 6% of their mean size (0.03 eV without RPBE)", "signs": "agree"}, "rates": {"about": "By transition-state theory, at kT/h over the highest in free energy of the top and the two sides, with no tunnelling, diffusion or count of equivalent paths. Where two fragments meet, a constant is per site, and is to be multiplied by both coverages. The adsorbate's atoms vibrate harmonically on a rigid slab, with imaginary modes and those under 50 cm⁻¹ raised to that, which understates the entropy of what is loosely bound. They leave out the layer's own vibrations and the entropy of its arrangements.", "°C": [200, 300, 400], "forward": {"rev-vdW-DF2_zero_point_change_to_the_top_eV": -0.14, "rev-vdW-DF2_prefactor_over_the_top_at_300_°C_per_s": "4.5e+12", "log10_rate_constant_per_s": {"rev-vdW-DF2": [0.5, 2.6, 4.1], "r²SCAN+rVV10": [-0.6, 1.7, 3.4], "optB88-vdW": [0.1, 2.3, 3.9], "RPBE": [-0.3, 2.0, 3.6], "range": [1.1, 0.9, 0.7], "range_without_RPBE": [1.1, 0.9, 0.7]}}, "backward": {"rev-vdW-DF2_zero_point_change_to_the_top_eV": -0.04, "rev-vdW-DF2_prefactor_over_the_top_at_300_°C_per_s": "1.6e+13", "log10_rate_constant_per_s": {"rev-vdW-DF2": [1.0, 3.2, 4.7], "r²SCAN+rVV10": [0.2, 2.6, 4.2], "optB88-vdW": [1.3, 3.4, 4.9], "RPBE": [0.5, 2.8, 4.4], "range": [1.1, 0.8, 0.7], "range_without_RPBE": [1.1, 0.8, 0.7]}}}, "in_rev-vdW-DF2": {"apart": {"OH*": "O to 3 Ru", "H*": "H to 3 Ru", "O*": "O to 3 Ru"}, "along_the_path": {"before": {"eV_against_the_top_on_the_structures_mesh": -1.01, "parting_O1–H2_Å": 0.98, "bonded": "O to 3 Ru"}, "top": {"eV_against_the_top_on_the_structures_mesh": 0.0, "parting_O1–H2_Å": 1.33, "bonded": "O to 3 Ru; H to 1 Ru"}, "after": {"eV_against_the_top_on_the_structures_mesh": -1.17, "parting_O1–H2_Å": 2.64, "bonded": "O to 3 Ru; H to 3 Ru"}}, "at_the_top": {"bonds_to_the_slab_Å": {"O1–Ru(s)": [2.05, 2.05, 2.08], "H2–Ru(s)": [1.73]}, "bader_charge_e": -0.57, "bader_charges_e": {"O1": -0.79, "H2": 0.23}, "work_function_eV": {"the_layer_alone": 6.06, "with_it": 6.05}, "wavenumbers_cm-1": "1359i 301 344 439 496 1654", "to_the_nearest_spectators_Å": ["O1–O(l) 2.69", "O1–O(l) 2.80", "O1–O(l) 2.80"], "structure_Å": "O1 0.00 0.00 1.29; H2 0.01 1.29 1.62; Ru(s) -1.39 -0.85 0.05; Ru(s) 1.34 -0.87 0.00; Ru(s) -0.05 1.55 -0.09; O(l) 2.69 0.01 1.17; O(l) -1.40 -2.42 1.27; O(l) -2.80 0.05 1.18"}}, "run_times": ["a search for a fragment's layers with the learned potential PET-MAD (82 atoms): 707 s on 16 vCPUs (AMD EPYC).", "anneals by molecular dynamics, and relaxations with a learned potential, and not DFT (72 atoms): 100 s on one shared H100.", "relaxations with a learned potential, and not DFT (72 atoms): 1 s on one shared H100.", "rev-vdW-DF2 relaxation of a slab in our DFT code, 4 runs (72 atoms): 32 to 37 s each on 16 vCPUs (AMD EPYC).", "rev-vdW-DF2 single point on a slab in our DFT code, with a search for lower electronic states, 3 runs (72 to 74 atoms): 19 to 232 s each on 16 vCPUs (AMD EPYC).", "a search for a fragment's poses with the learned potential PET-MAD (66 atoms): 71 s on 16 vCPUs (AMD EPYC).", "a search for a step's saddles with the learned potential PET-MAD, 2 runs (66 to 74 atoms): 561 to 762 s each on 16 vCPUs (AMD EPYC).", "a search for a fragment's poses among spectators with the learned potential PET-MAD (74 atoms): 85 s on 16 vCPUs (AMD EPYC).", "rev-vdW-DF2 search for a saddle and its ends in our DFT code, with the learned potential PET-MAD choosing the steps (74 atoms): 749 s on 16 vCPUs (AMD EPYC).", "r²SCAN+rVV10 single point on a slab in our DFT code, with a search for lower electronic states, 2 runs (72 to 74 atoms): 115 to 129 s each on 16 vCPUs (AMD EPYC).", "optB88-vdW single point on a slab in our DFT code, with a search for lower electronic states, 2 runs (72 to 74 atoms): 35 to 36 s each on 16 vCPUs (AMD EPYC).", "RPBE single point on a slab in our DFT code, with a search for lower electronic states, 2 runs (72 to 74 atoms): 29 to 33 s each on 16 vCPUs (AMD EPYC).", "rev-vdW-DF2 force constants of an adsorbate by finite differences in our DFT code (74 atoms): 124 s on 16 vCPUs (AMD EPYC)."]}